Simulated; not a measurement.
{"formula": "LaCe3Ac4N8", "space_group": "R-3m", "property": "magnetic ordering temperature, exchange couplings and magnons", "method": {"name": "r²SCAN linear response, with a classical Monte Carlo", "program": "The DFT code and UppASD 6.0.2"}, "notes": ["The spins are turned slightly, with all the electrons free to relax, and the energy is mapped on E = −Σ J e·e over pairs of unit vectors, so a positive J favours parallel spins.", "The response is on a k-mesh of 343 points, with 172 empty bands and a smearing of 0.1 eV.", "The Curie–Weiss temperature is much rougher than an ordering temperature, and can have the wrong sign where couplings compete.", "The remaining notes are on the crystal's structure and ground state.", "r²SCAN leaves the 4f electron of trivalent Ce at the Fermi level, which can make an insulator a metal. A partly filled 4f shell has several states in r²SCAN, and a calculation can end in one that is up to 0.1 eV per atom above the lowest.", "r²SCAN can give a metal moments that are too large, or that the real one lacks, and can choose the wrong order."], "caution": "Some of these results are doubtful; see the notes after them.", "values": {"curie_temperature_K": null}, "structure": {"cell": {"a": 7.501, "c": 18.507}, "sites": [["La", "3a", 0, 0, 0], ["Ce", "9e", 0.5, 0, 0], ["Ac", "3b", 0, 0, 0.5], ["Ac", "9d", 0.5, 0, 0.5], ["N", "6c", 0, 0, 0.2582], ["N", "18h", 0.1623, 0.8377, 0.591]], "relaxed_in": "r²SCAN", "starting_structure": "a calculated one from the Alexandria database"}, "ground_state": {"method": "r²SCAN", "program": "dft", "energy_above_hull_meV_per_atom": 33, "magnetic_order": "ferromagnetic", "kind_of_order_is_decided_in_this_method": false}, "notes_on_the_results": {"notes": ["Because of the f moments of Ce, none of the figures below is given as a value.", "In this calculation it is a metal. Its spins are Ce 0.60 μB, with what they induce around them. Spin–orbit coupling is left out, and the functional describes the f moments of Ce badly, so what follows may be far from the truth.", "The chief couplings in meV, each with the first atom's number of such neighbours: Ce–Ce +3.10 (4 at 3.75 Å), +0.11 (4 at 6.54 Å), +0.16 (4 at 7.54 Å), +0.02 (2 at 7.54 Å).", "All of one atom's couplings add up to: Ce +13.4 meV. The model fades them out between 7 and 14 Å, and each sum is of the faded ones, though the chief couplings are given whole.", "In the model this order is stable against every small turn, so no spiral, canting or other order lies lower.", "In a classical Monte Carlo (UppASD) it orders at 31 K, against 52 K in mean field. Moments this small change their size as they turn, which the model leaves out, so the temperatures may be wrong by a factor of two or more. The Curie–Weiss temperature is +52 K.", "Magnons, by UppASD's linear spin-wave theory without anisotropy: their band is 66 meV wide, and the stiffness D of ħω = Dq² is 102 meV Å², the geometric mean of three principal values that run from 48 to 150. That is an exchange stiffness A of 0.25 pJ/m. The higher magnons would be broadened by the electrons' spin flips. The model holds these small moments at a fixed size, so its magnons may be far off.", "The remaining notes are on the crystal's structure and ground state.", "The magnetic order is undecided, since the lowest states are too close to rank with confidence."]}, "run_times": {"this_property": ["r²SCAN single point (16 atoms, 4×4×4 k-mesh, spin-polarised, light settings): 78 s on 4 vCPUs (Intel Xeon).", "r²SCAN single point with exchange couplings (16 atoms, 7×7×7 k-mesh, spin-polarised): 20 min on 32 vCPUs (Intel Xeon).", "UppASD, classical Heisenberg Monte Carlo temperature scan with the model's ground state and spin waves (3 spins and 183 couplings per cell, supercells of some thousands of spins): 28 s on 16 vCPUs (AMD EPYC).", "Together these used 11 vCPU-hours."]}}